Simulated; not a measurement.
{"formula": "BaRh2GaSn", "space_group": "I4mm", "property": "Bader charges", "method": {"name": "r²SCAN, with Bader's analysis of the density", "program": "our DFT code", "known_error": "In our tests on over 100 crystals, our DFT code's and VASP's mean charges of an element differed by 0.01 e in the median, and by about 0.3 e at most, in perchlorates, where our DFT code's match a calculation with all the electrons."}, "notes": ["A Bader charge is not an oxidation state: in a salt it's usually smaller, and in an alloy it also counts how the atoms share the space.", "Our own script averages the atoms' charges, and gives any maximum of the density on a bond between two like atoms of a non-metal or metalloid to those atoms.", "Electrons between the atoms, as in an electride, count as an atom's unless the density has a maximum there.", "The values leave out spin–orbit coupling."], "structure": {"cell": {"a": 4.439, "c": 11.519}, "sites": [["Ba", "2a", 0, 0, 0], ["Rh", "4b", 0, 0.5, 0.2362], ["Ga", "2a", 0, 0, 0.643], ["Sn", "2a", 0, 0, 0.353]], "relaxed_in": "r²SCAN", "starting_structure": "a calculated one from the Open Quantum Materials Database"}, "values": {"mean_charges_e": {"Ba": 1.28, "Rh": -0.73, "Ga": 0.11, "Sn": 0.07}, "mean_basin_volumes_Å3": {"Ba": 26.3, "Rh": 22.0, "Ga": 18.3, "Sn": 24.9}}, "ground_state": {"method": "r²SCAN", "program": "our DFT code", "energy_above_hull_meV_per_atom": 21, "magnetic_order": "none"}, "run_times": {"this_property": ["Our DFT code, r²SCAN single point with Bader charges (5 atoms, 864 k-points): 32 s on 4 vCPUs (AMD EPYC)."]}}